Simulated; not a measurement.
{"formula": "V6RuGe", "space_group": "Pm-3", "property": "electric field gradients and quadrupole couplings", "method": {"name": "r²SCAN", "program": "dft", "known_error": "In our tests on 74 crystals, 83 quadrupole couplings of various elements lay typically 10% from the measured ones, and within 25% four times in five, though small ones can be far off."}, "notes": ["The gradients are for atoms at rest. Vzz is the tensor's principal value of largest size. A coupling is the size of eQVzz/h, for the isotope's tabulated quadrupole moment Q (Stone, IAEA, INDC(NDS)-0833, 2021)."], "structure": {"cell": {"a": 4.738}, "sites": [["V", "6f", 0.2471, 0, 0.5], ["Ru", "1a", 0, 0, 0], ["Ge", "1b", 0.5, 0.5, 0.5]], "relaxed_in": "r²SCAN", "starting_structure": "a calculated one, made by putting other elements into a structure from the Materials Project or the Crystallography Open Database and relaxing it with the learned potential PET-OMat"}, "values": {"sites": {"V": {"Vzz_1e21_V_per_m2": -3.63, "asymmetry": 0.25, "Vzz_axis": "along ⟨100⟩", "isotope": "51V", "quadrupole_coupling_size_MHz": 4.57, "highest_NQR_line_MHz": 0.972}, "Ru": {"Vzz_1e21_V_per_m2": 0.0}, "Ge": {"Vzz_1e21_V_per_m2": 0.0}}}, "ground_state": {"method": "r²SCAN", "program": "dft", "energy_above_hull_meV_per_atom": 31, "magnetic_order": "none"}, "notes_on_the_results": {"notes": ["By Löwdin's projections, V's d orbitals hold 4.02 electrons, and dxy + dx²−y² − (dxz + dyz)/2 − dz² is +0.11, with z along the axis of Vzz. These counts move charge from anions to cations, so they compare only between sites with like neighbours, and to about 0.03 electron. A positive imbalance makes Vzz more positive, but uneven p orbitals, which aren't counted, often outweigh it."]}, "run_times": {"this_property": ["r²SCAN single point with electric field gradients (8 atoms, 3,456 k-points): 11 s on 16 vCPUs (AMD EPYC).", "r²SCAN single point with electric field gradients (8 atoms, 2,000 k-points): 18 s on 4 vCPUs (AMD EPYC).", "r²SCAN single point (8 atoms, 864 k-points): 14 s on 4 vCPUs (AMD EPYC).", "Together these used 5.1 vCPU-minutes."]}}